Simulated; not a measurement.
{"formula": "CrNb2O6", "space_group": "C2/m", "property": "altermagnetism and spin splitting", "method": {"name": "r²SCAN+U (U = 1 eV on Cr)", "program": "dft", "known_error": "Its classing of a given order agreed with a second analysis for all 137 antiferromagnets in our tests, so it is as sure as the calculated order and structure."}, "notes": ["These values belong to the calculated collinear order, which may well not be the real one, and another order would have others.", "The remaining notes are on the crystal's structure and ground state.", "In our tests on oxides, the gap in r²SCAN with a U missed measured ones by 0.5 eV on average, and was about as often too wide as too narrow.", "r²SCAN+U can choose the wrong magnetic order, or give one to a crystal that really has none."], "caution": "The crystal's structure or ground state is in some doubt; see the notes after the results.", "structure": {"cell": {"a": 9.849, "b": 3.775, "c": 6.649, "beta": 114.81}, "sites": [["Cr", "2a", 0, 0, 0], ["Nb", "4i", 0.1835, 0, 0.6461], ["O", "4i", 0.0163, 0, 0.709], ["O", "4i", 0.3026, 0, 0.4301], ["O", "4i", 0.3483, 0, 0.9044]], "relaxed_in": "r²SCAN+U (U = 1 eV on Cr)", "starting_structure": "a calculated one from the Alexandria database"}, "values": {"is_altermagnet": false, "largest_spin_moment_within_a_sphere_μB": 3.09}, "ground_state": {"method": "r²SCAN+U", "program": "dft", "energy_above_hull_meV_per_atom": 60, "magnetic_order": "antiferromagnetic"}, "notes_on_the_results": {"notes": ["In the calculated order, spins are parallel out to 5.27 Å, and opposed in all of the Cr–Cr pairs at 6.65 Å and in all at 6.67 Å. The real crystal's pattern can be another.", "It isn't an altermagnet, since a translation takes one spin's atoms to the other's, which makes the two spins' bands the same at every k-point. None of the orders that were searched is one.", "The remaining notes are on the crystal's structure and ground state.", "Another structure of this formula, one built by analogy with a form of CrTa₂O₆, in space group P4_2/mnm, lies 56 meV per atom below the crystal."]}}